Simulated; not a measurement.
{"formula": "Cs2RbPO4", "space_group": "Imm2", "property": "relaxed structure and formation energy", "method": {"name": "r²SCAN", "program": "dft", "known_error": "On oxides and halides in our tests, it missed measured formation enthalpies by 0.07 eV per atom and volumes by 1% on average. Its competing phases and elements may have used any of our builds. Put on one zero, their energies agreed within 0.13 meV per atom in nine of ten, but about one magnetic run in fifty ended in another state."}, "notes": ["A learned potential took the relaxation's first steps, and DFT finished it. No distortion of lower symmetry was looked for, except any that an order of spins or orbitals brings, so the crystal may be unstable against one.", "The hull is built from a list of measured and predicted phases of these elements, in the same method. Most of those were relaxed by a learned potential and then loosely by DFT, which in a few left the potential's cell as it was.", "A label such as O1 counts that element's sites, in the structure's order.", "The formation energy is relative to bcc Cs, bcc Rb, black P (measured enthalpies usually start from red P or else from white P, which lies higher) and O₂ molecules.", "Our list of phases has no other structure of this formula, so none was compared.", "The gap in r²SCAN is typically 20 to 30% too narrow, by our tests."], "values": {"formation_energy_eV_per_atom": -2.314, "energy_above_hull_meV_per_atom": 37, "cohesive_energy_eV_per_atom": 4.42, "band_gap_eV": 3.83, "gap_is_direct": true, "least_direct_gap_eV": 3.83, "density_g_per_cm3": 4.27, "volume_Å3_per_atom": 21.68, "magnetic_order": "none", "dimensions_of_bonding": 3, "is_polar": true, "nearest_neighbours_Å": {"P–O": 1.55, "Rb–O": 2.65, "Cs–O": 2.94}, "neighbours": {"Cs": "7 O at 2.94 to 3.26 Å [1 more O at 3.87 Å]", "Rb": "4 O (2 at 2.65 and 2 at 2.94 Å) [RbO₄, all to one side, with angles of 85, 90 and 166°]", "P": "4 O at 1.55 Å", "O1": "1 P at 1.55 Å, 1 Rb at 2.65 Å and 4 Cs (2 at 3.06 and 2 at 3.19 Å)", "O2": "1 P at 1.55 Å, 1 Rb at 2.94 Å and 3 Cs (1 at 2.94 and 2 at 3.26 Å)"}, "shortest_distances_of_other_pairs_Å": {"Cs–P": 3.61, "Cs–Rb": 3.77}, "lowest_mixture_of_other_formulas": [{"formula": "Cs3PO4", "space_group": "Pnma", "share_of_atoms": 0.667, "formation_energy_eV_per_atom": -2.348, "structure_is_from": "the Materials Project"}, {"formula": "Rb3PO4", "space_group": "Pnma", "share_of_atoms": 0.333, "formation_energy_eV_per_atom": -2.357, "structure_is_from": "the Materials Project"}], "energy_above_that_mixture_meV_per_atom": 37}, "structure": {"cell": {"a": 6.271, "b": 8.401, "c": 6.584}, "sites": [["Cs", "4d", 0, 0.2434, 0], ["Rb", "2a", 0, 0, 0.4817], ["P", "2b", 0, 0.5, 0.5595], ["O", "4c", 0.299, 0, 0.1977], ["O", "4d", 0, 0.3474, 0.4268]], "relaxed_in": "r²SCAN", "before_relaxation": {"source": "a calculated one from the Open Quantum Materials Database", "space_group": "Imm2", "cell": {"a": 6.19, "b": 8.508, "c": 6.442}, "sites": [["Cs", "4d", 0, 0.2418, 0], ["Rb", "2a", 0, 0, 0.4993], ["P", "2b", 0, 0.5, 0.5615], ["O", "4c", 0.2946, 0, 0.2032], ["O", "4d", 0, 0.3485, 0.4238]]}}, "notes_on_the_results": {"notes": ["No moments survive from a start with parallel spins.", "The band gap is direct, at Γ."]}, "run_times": {"relaxation_and_ground_state": ["The learned potential PET-MAD, first guess at the structure, which DFT may not use (8 atoms): 11 s on 4 vCPUs (AMD EPYC).", "r²SCAN single point, 2 runs (8 atoms): 11 s (4×4×4 k-mesh, spin-polarised) and 20 s (6×6×6 k-mesh) on 4 vCPUs (Intel Xeon).", "r²SCAN relaxation (8 atoms, 4×4×4 k-mesh, 5 steps): 23 s on 4 vCPUs (Intel Xeon).", "r²SCAN single point with band energies, 2 runs (8 atoms, 4×4×4 k-mesh): 11 s (bands at 4 k-points) and 24 s (bands at 76 k-points) on 4 vCPUs (Intel Xeon).", "Together these used 6.7 vCPU-minutes."]}}